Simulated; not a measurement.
{"formula": "BeCl2", "space_group": "Ibam", "property": "relaxed structure and ground state", "method": {"name": "BEEF-vdW", "program": "VASP 6.6.1", "in_general": "The crystal is relaxed with density functional theory in VASP, a plane-wave PAW code, using BEEF-vdW, a nonlocal van der Waals functional that was trained on molecules, solids and surfaces, with spin. DFT starts from a learned potential's guess (PET-MAD or PET-OMat) where that lies near the starting structure, and from the starting structure too where the guess goes far. A few collinear magnetic orders are tried wherever a moment survives, and the relaxation keeps the starting symmetry unless such an order lowers it. All this is at 0 K, for perfectly ordered crystals, without zero-point energy, spin–orbit coupling or a Hubbard U. VASP gives the energies, forces and stresses, and our own optimiser moves the atoms and the cell, with the stress corrected for the finite cutoff."}, "structure": {"cell": {"a": 5.467, "b": 10.208, "c": 5.275}, "sites": [["Be", "4a", 0, 0, 0.25], ["Cl", "8j", 0.2013, 0.1081, 0]], "relaxed_in": "BEEF-vdW", "starting_structure": "a measured one from the Crystallography Open Database", "before_relaxation": {"space_group": "Ibam", "cell": {"a": 5.285, "b": 9.807, "c": 5.227}, "sites": [["Be", "4a", 0, 0, 0.25], ["Cl", "8j", 0.207, 0.1117, 0]]}}, "values": {"volume_Å3_per_atom": 24.53, "density_g_per_cm3": 1.8, "formation_energy_eV_per_atom": -1.547, "band_gap_eV": 6.47, "least_direct_gap_eV": 6.72, "magnetic_order": "none"}, "measured": ["Measured at an unlisted temperature: a = 5.285 Å, b = 9.807 Å and c = 5.227 Å (Zhurnal Neorganicheskoi Khimii 45, 1619, 2000; COD 1526848). The relaxed volume is 8.7% larger. In the measured cell, the relaxed fractional coordinates put every atom within 0.05 Å of its measured place."], "notes_on_the_results": {"notes": ["Relaxed BeCl₂: space group Ibam, 6 atoms in the primitive cell, 24.53 Å³ per atom, 1.80 g/cm³", "Neighbours: Be has 4 Cl at 2.04 Å [BeCl₄ tetrahedron, angles 100 to 115°]. Cl has 2 Be at 2.04 Å (80° apart). The shortest Be–Be distance is 2.64 Å.", "The strongest bonds, judged by their lengths, form chains, and the shortest contact between those is Cl–Cl at 3.94 Å.", "Formation energy: −1.547 eV per atom, from hcp Be (space group P6_3/mmc) and Cl₂ molecules.", "Magnetism: no moments survive from a start with parallel spins.", "Band gap (BEEF-vdW): 6.47 eV, indirect, from a point near k = (0.53, 0, 0) to Γ. The least direct gap is 6.72 eV, at Γ. Here k is in the reciprocal axes of the conventional cell."]}, "run_times": {"this_calculation": ["VASP, BEEF-vdW single point (6 atoms, 32 k-points, spin-polarised, light settings): 36 s on 16 vCPUs (AMD EPYC).", "The learned potential PET-OMat, finite-difference Hessian to precondition DFT's relaxation, 2 runs (6 atoms): 9 s each on 4 vCPUs (Intel Xeon).", "VASP, BEEF-vdW relaxation, 2 runs (6 atoms): 67 s (32 k-points, 5 steps) and 89 s (128 k-points, 3 steps) on 16 vCPUs (AMD EPYC).", "VASP, BEEF-vdW single point with band energies (6 atoms, 72 k-points, bands at 101 k-points): 40 s on 16 vCPUs (Intel Xeon).", "Together these used 63 vCPU-minutes."]}}